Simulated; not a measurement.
{"formula": "K5Nb(CN)8", "space_group": "I-4", "property": "phonon spectrum", "method": {"name": "harmonic phonons by finite displacements in r²SCAN", "program": "Our DFT code for the forces and phonopy 4.13 for the interpolation, with our own scripts for the force constants and sums", "known_error": "In our tests of r²SCAN, 11 of 136 crystals with a measured structure had an imaginary mode, and in 7 crystals whose lowest mode was at 20i to 73i cm⁻¹, VASP's lay within 9 cm⁻¹ of it."}, "notes": ["The force constants are from frozen waves at 4 distinct wavevectors, on a superlattice that is at least 15 Å across.", "The LO–TO splitting is from Born charges and ε∞ found by perturbation theory in our DFT code with r²SCAN.", "The zone's boundary is listed only where a wave doubles the cell.", "The dispersion's lines are in the reciprocal axes of the conventional cell, and run from Γ up to the wave that doubles the primitive cell. A point with * is interpolated, which is least sure for the lowest branches, and can make a real mode imaginary. At ζ = 0 the longitudinal modes have their shift for that direction. A mode with * that lies below the lowest calculated one may be the interpolation's own error.", "A negative frequency is an imaginary one.", "Wavevectors q are in the reciprocal axes of the conventional cell.", "The remaining notes are on the crystal's structure and ground state.", "The gap in r²SCAN is typically 20 to 30% too narrow, by our tests."], "caution": "Some of these results are doubtful; see the notes after them.", "structure": {"cell": {"a": 9.197, "c": 9.091}, "sites": [["K", "2a", 0, 0, 0], ["K", "8g", 0.1283, 0.2313, 0.6447], ["Nb", "2c", 0, 0.5, 0.25], ["C", "8g", 0.0341, 0.364, 0.0465], ["C", "8g", 0.0651, 0.274, 0.3077], ["N", "8g", 0.0471, 0.2963, 0.9387], ["N", "8g", 0.1006, 0.1536, 0.3303]], "relaxed_in": "r²SCAN", "starting_structure": "a measured one from the Crystallography Open Database"}, "values": {"has_imaginary_modes": true, "most_imaginary_frequency_cm-1": -19, "most_imaginary_at": "q = (1/2, 1/2, 0)", "highest_frequency_cm-1": 2151, "optical_frequencies_at_gamma_cm-1": [-11, 41, 41, 58, 90, 96, 99, 99, 109, 109, 109, 119, 120, 120, 128, 134, 136, 136, 138, 140, 140, 152, 159, 166, 166, 167, 176, 182, 182, 185, 201, 312, 312, 320, 321, 321, 328, 334, 334, 348, 348, 348, 359, 399, 402, 402, 418, 434, 434, 450, 452, 467, 475, 496, 496, 2074, 2074, 2081, 2110, 2132, 2135, 2135, 2150], "frequencies_at_zone_boundary_cm-1": {"q = (1/2, 1/2, 0)": [-19, 32, 56, 63, 71, 73, 81, 85, 90, 93, 94, 95, 105, 105, 109, 116, 116, 120, 122, 122, 135, 142, 151, 153, 154, 156, 164, 164, 171, 172, 177, 192, 198, 215, 310, 312, 320, 322, 324, 327, 330, 333, 348, 349, 350, 361, 398, 402, 404, 417, 433, 435, 449, 451, 466, 475, 497, 498, 2077, 2081, 2086, 2110, 2133, 2135, 2138, 2150], "q = (1/2, 0, 1/2)": [-7, 36, 55, 62, 67, 78, 85, 89, 90, 92, 96, 98, 102, 107, 109, 114, 117, 119, 123, 124, 129, 131, 139, 152, 154, 159, 164, 169, 174, 178, 183, 183, 201, 208, 310, 311, 320, 321, 323, 328, 332, 335, 348, 349, 351, 361, 398, 403, 404, 418, 433, 434, 450, 451, 466, 475, 497, 497, 2075, 2079, 2084, 2110, 2135, 2135, 2137, 2150], "q = (0, 0, 1)": [-2, 45, 45, 53, 53, 63, 74, 74, 75, 86, 105, 105, 108, 112, 114, 114, 119, 122, 127, 137, 137, 145, 148, 148, 149, 158, 161, 161, 169, 180, 184, 184, 194, 203, 311, 311, 321, 322, 322, 331, 332, 336, 348, 348, 351, 359, 398, 402, 402, 418, 433, 433, 450, 451, 467, 475, 497, 497, 2076, 2076, 2086, 2112, 2135, 2135, 2135, 2151]}, "dispersion_cm-1": {"(ζ, 0, 0)": {"ζ = 0": [-11, 0, 0, 0, 41, 41, 58, 90, 96, 99, 100, 109, 109, 114, 119, 120, 128, 128, 134, 136, 136, 138, 140, 152, 156, 159, 166, 167, 174, 176, 182, 185, 195, 201, 312, 312, 320, 321, 321, 328, 334, 335, 348, 348, 349, 359, 399, 402, 404, 418, 434, 435, 450, 452, 467, 475, 496, 497, 2074, 2081, 2089, 2110, 2132, 2135, 2137, 2150], "ζ = 1/3*": [-17, 20, 24, 42, 48, 56, 74, 87, 92, 96, 100, 103, 107, 111, 114, 121, 123, 124, 129, 131, 136, 143, 144, 154, 156, 159, 162, 168, 171, 174, 182, 184, 195, 208, 311, 312, 320, 322, 322, 328, 332, 335, 348, 349, 349, 361, 398, 403, 403, 417, 434, 435, 450, 451, 466, 475, 497, 497, 2074, 2080, 2088, 2111, 2132, 2135, 2137, 2150], "ζ = 1/2*": [-16, 32, 34, 45, 55, 71, 78, 85, 90, 93, 97, 102, 104, 107, 114, 116, 121, 123, 127, 129, 136, 145, 146, 152, 155, 159, 162, 167, 170, 172, 182, 184, 198, 208, 310, 312, 320, 322, 323, 328, 332, 334, 348, 348, 350, 361, 398, 403, 404, 417, 434, 435, 450, 451, 466, 475, 497, 498, 2075, 2079, 2087, 2111, 2133, 2135, 2137, 2151], "ζ = 1": [-2, 45, 45, 53, 53, 63, 74, 74, 75, 86, 105, 105, 108, 112, 114, 114, 119, 122, 127, 137, 137, 145, 148, 148, 149, 158, 161, 161, 169, 180, 184, 184, 194, 203, 311, 311, 321, 322, 322, 331, 332, 336, 348, 348, 351, 359, 398, 402, 402, 418, 433, 433, 450, 451, 467, 475, 497, 497, 2076, 2076, 2086, 2112, 2135, 2135, 2135, 2151]}, "(ζ, ζ, 0)": {"ζ = 0": [-11, 0, 0, 0, 41, 41, 58, 90, 96, 99, 100, 109, 109, 114, 119, 120, 128, 128, 134, 136, 136, 138, 140, 152, 156, 159, 166, 167, 174, 176, 182, 185, 195, 201, 312, 312, 320, 321, 321, 328, 334, 335, 348, 348, 349, 359, 399, 402, 404, 418, 434, 435, 450, 452, 467, 475, 496, 497, 2074, 2081, 2089, 2110, 2132, 2135, 2137, 2150], "ζ = 1/4*": [-21, 23, 35, 45, 52, 57, 72, 88, 92, 94, 95, 105, 108, 112, 115, 117, 124, 126, 128, 129, 135, 140, 147, 153, 156, 158, 162, 168, 169, 174, 180, 190, 193, 210, 311, 312, 320, 321, 323, 328, 332, 334, 348, 348, 349, 361, 398, 402, 404, 417, 434, 435, 450, 451, 466, 475, 496, 498, 2075, 2081, 2087, 2110, 2132, 2135, 2137, 2150], "ζ = 1/2": [-19, 32, 56, 63, 71, 73, 81, 85, 90, 93, 94, 95, 105, 105, 109, 116, 116, 120, 122, 122, 135, 142, 151, 153, 154, 156, 164, 164, 171, 172, 177, 192, 198, 215, 310, 312, 320, 322, 324, 327, 330, 333, 348, 349, 350, 361, 398, 402, 404, 417, 433, 435, 449, 451, 466, 475, 497, 498, 2077, 2081, 2086, 2110, 2133, 2135, 2138, 2150]}, "(0, 0, ζ)": {"ζ = 0": [0, 0, 0, 36, 41, 41, 59, 90, 96, 99, 99, 109, 109, 110, 119, 120, 120, 128, 134, 136, 136, 140, 140, 145, 152, 159, 166, 166, 175, 182, 182, 185, 199, 201, 312, 312, 320, 321, 321, 328, 334, 335, 348, 348, 353, 359, 399, 402, 402, 418, 434, 434, 450, 452, 467, 476, 496, 496, 2074, 2074, 2083, 2110, 2135, 2135, 2141, 2150], "ζ = 1/2*": [20, 35, 35, 61, 61, 68, 85, 87, 87, 88, 100, 100, 103, 105, 114, 114, 116, 119, 126, 130, 130, 136, 146, 146, 150, 159, 169, 169, 175, 178, 183, 183, 189, 212, 310, 310, 321, 321, 322, 329, 334, 337, 348, 348, 352, 360, 398, 403, 403, 418, 434, 434, 451, 452, 466, 475, 496, 496, 2075, 2075, 2084, 2111, 2135, 2135, 2137, 2151], "ζ = 1": [-2, 45, 45, 53, 53, 63, 74, 74, 75, 86, 105, 105, 108, 112, 114, 114, 119, 122, 127, 137, 137, 145, 148, 148, 149, 158, 161, 161, 169, 180, 184, 184, 194, 203, 311, 311, 321, 322, 322, 331, 332, 336, 348, 348, 351, 359, 398, 402, 402, 418, 433, 433, 450, 451, 467, 475, 497, 497, 2076, 2076, 2086, 2112, 2135, 2135, 2135, 2151]}}, "density_of_states": {"bin_width_cm-1": 200, "percent_of_modes": [48, 22, 17, 0, 0, 0, 0, 0, 0, 0, 12], "percent_imaginary": 1.2}, "mean_frequency_cm-1": null, "zero_point_energy_meV_per_atom": null, "vibrational_entropy_J_per_K_mol_atoms": null, "isochoric_heat_capacity_J_per_K_mol_atoms": null}, "ground_state": {"method": "r²SCAN", "program": "our DFT code", "energy_above_hull_meV_per_atom": 141, "magnetic_order": "none"}, "notes_on_the_results": {"notes": ["There are imaginary modes at 4 of the 4 wavevectors that were calculated. The lowest calculated mode is 19i cm⁻¹ at q = (1/2, 1/2, 0). It has 89% of its kinetic energy on K, and moves the atoms mostly along c. K moves furthest. So the crystal would probably distort at 0 K, unless zero-point motion prevents it. Heat can make such a structure stable, which harmonic phonons can't show.", "The optical frequencies at Γ are without the shift of the longitudinal modes, which takes none above the highest.", "The sums over the modes don't count as values, since they need every mode to be real. With every imaginary mode, which is 1.2% of all, taken as a real one of the same size, the sums over the zone give a mean frequency of 459 cm⁻¹, a zero-point energy of 85.4 meV per atom, and at 298 K an entropy of 26.3 and a heat capacity of 19.3 J/(K·mol of atoms). The lowest gap in the spectrum runs from 215 to 309 cm⁻¹."]}, "run_times": {"this_property": ["Our DFT code, r²SCAN single point (22 atoms, 4×4×4 k-mesh): 23 s on 4 vCPUs (AMD EPYC).", "Our DFT code, r²SCAN single point, 150 runs: from 8 s (22 atoms, 4×4×4 k-mesh) to 33 s (44 atoms, 32 k-points) on 16 vCPUs (AMD EPYC), summing to 53 min.", "Our DFT code, r²SCAN DFPT permittivity and Born charges with their ground state (22 atoms, 45 k-points, further k-points of its own for the field's response): 16 s on 16 vCPUs (AMD EPYC).", "phonopy, phonon spectrum and thermal properties from given force constants (22 atoms): 4 s on 4 vCPUs (AMD EPYC).", "phonopy, phonon density of states from given force constants (22 atoms): 2 s on 4 vCPUs (AMD EPYC).", "phonopy, phonon dispersion from given force constants (22 atoms): 1 s on 4 vCPUs (AMD EPYC).", "Together these used 14 vCPU-hours."]}}